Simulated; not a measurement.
{"film": "amorphous In–Ga–Zn oxide (In:Ga:Zn = 10:1:1)", "defect": "one H in an oxygen vacancy", "method": "Plane-wave PAW DFT in VASP 6.6.1, with the potentials In_d, Ga_d_GW, Zn, O and H, at 450 eV, in a periodic amorphous cell of about 72 metal atoms, made self-consistent at the one k-point (¼, ¼, ¼). Each run begins with a rough one in PBEsol, which in a charged cell gives a BRMIX warning, as it starts from neutral atoms. Every run is a single point at a structure that r²SCAN relaxed in our DFT code, in a cell that a learned potential had quenched. A defect's structure is a minimum from a search about one site. It needn't be the lowest there, nor its charge the stable one. The cell has one defect for about 100 O, and a uniform background cancels any charge. Its O are matched to the perfect film's by the least movement, which also names any vacant site, and a distance from the defect is from the nearest of that site and its H. r²SCAN and LAK are meta-GGAs, and HSE06 is a screened hybrid. A shift is a core electron's binding energy, as XPS sees it, less its element's mean in the perfect cell. An initial-state shift has no hole, and is that of the depth of r²SCAN's 1s level, for the metals too. A shift with the hole comes from the cost in total energy of taking an electron from one atom's O 1s, In 3d, Ga 2p or Zn 2p shell and out of the cell, while the valence electrons relax, without spin, and the atoms and the other core electrons are held. That cost less the 1s level's depth is set against its mean over eight O, or two atoms of that metal, drawn at random from the perfect cell, and the difference is added to the initial-state shift. A defect's cell is aligned with the perfect one on the levels of the half of the atoms that lie furthest from the defect. The atoms described are any hydroxyl's O, the nearest metal to any H on metal and, where electrons are trapped, the nearby metal or pair of metals whose spheres gain most s electrons in r²SCAN. Beside an H, those must also match the metals that hold the electrons in our DFT code. If that leaves no O or no metal, the most changed one is added, which is that within 4 Å whose 1s level the defect moves most, up or down. In, Ga and Zn count as bonded to O within 2.65, 2.35 and 2.5 Å, and to H within 2.45, 2.2 and 2.25, and H to O within 1.3.", "film's_making": "The film is modelled by 7 cubic, periodic and stoichiometric cells of 177 atoms, with no surface and no hydrogen of their own. A learned potential cooled each from a melt, at 30 K/ps from 1,900 to 700 K, at no pressure. Most compositions were cooled more slowly, but those like this one then tend to crystallise. 1 more of this film's cells was dropped for beginning to crystallise. r²SCAN relaxed the cells to zero pressure, though a cube keeps a shear stress of about 1 GPa, and aged them: it put a vacancy (neutral, and +2) or a proton at each O, or a hydride beside each metal atom, relaxed, undid that and relaxed again, and kept any form that was over 0.04 eV lower with no O–O or metal–metal bond. A wider search can still find lower ones. A sputtered or ALD film isn't made so, and its structure may differ.", "known_errors": "An initial-state shift can have the wrong sign beside a defect: in our first 450 or so defects, r²SCAN's hole added 0.4 to 1.0 eV at a hydroxyl, and took 0.3 to 1.0 eV from a metal with trapped electrons, 0.2 ± 0.1 from a hydride's metal and 0.1 ± 0.2 from an O beside a vacancy. Beside a charged defect that was alone, with no free carriers, the shifts would be roughly 0.2 eV higher for each positive charge and lower for each negative one, which can be 100% of them, and that isn't added. The few drawn atoms leave the zero of the shifts with a hole unsure by about 0.04 eV, or 8% of a shift of 0.5 eV. In five defects' cells, a cutoff of 600 eV or four k-points moved r²SCAN's shifts by at most 0.01 eV, or 2% of their mean size. Between gases, such shifts were within about 5% of those of PySCF with all electrons, though each metal had only two or three gases. No larger cell was tried, and no second code has repeated a film.", "lab_check": "Against hydroxyls' measured O 1s shifts in eight crystalline hydroxides and oxyhydroxides, r²SCAN's were 14% (0.16 eV) off on average, mostly too small, which passes our bar of 25%. LAK's and HSE06's were 12% off. In amorphous InGaZnO₄, ZnGa₂O₄ and ZnAl₂O₄, seven separations of O 1s from a metal's line, less the same in that metal's own oxide, were 92% (0.23 eV) off in r²SCAN, which misses that bar, though the sources themselves scatter by 0.1 to 0.3 eV. The shifts of metal–metal bonds in GaSe and InSe had the right sign and were 33% too small, but are too few for a test. No shift at a vacancy or a hydride was checked.", "series": "XPS shifts: single H atoms in oxygen vacancies in amorphous In–Ga–Zn oxide (In:Ga:Zn = 10:1:1)", "cell": {"name": "cell 7, site 153", "atoms_with_no_defect": "In60 Ga6 Zn6 O105", "side_Å": 13.43, "film's_density_g/cm³": 6.57}, "charge": "+1", "hydrogen_is": "H on metal", "metals_about_the_vacant_site_in_the_perfect_film": "InGaZn", "atoms_within_4_Å_of_the_defect_or_described_below,_by_their_numbers_in_this_cell,_xyz_in_Å": "the vacant site: -0.08 0.10 -0.06; H 176: 0.00 0.00 0.00; Ga 64: -0.96 -1.48 0.30; Zn 69: -0.86 1.39 1.21; In 59: 1.72 1.22 -0.64; O 100: -2.24 -0.21 1.11; O 174: 0.15 -2.38 -0.91; O 159: 0.95 2.38 1.07; O 170: -0.14 0.69 2.99; O 114: 2.94 0.32 0.95; O 145: 2.23 0.15 -2.26; O 95: -0.63 -2.59 1.78; O 139: 0.78 2.81 -1.64; In 4: 1.16 -1.62 -2.61; O 115: -1.91 2.88 0.45; O 106: -2.40 -2.58 -0.44; O 86: -2.58 1.77 -2.04; In 40: 1.91 1.52 2.76; O 111: 2.07 -2.03 2.36; In 55: 3.33 -1.71 0.55; O 148: -0.09 -0.40 -3.83; In 43: 0.33 -1.31 3.57; In 47: -1.15 3.28 -1.91; O 129: 2.80 -2.43 -1.35", "about_this_form": ["This form is a minimum in r²SCAN, but not in HSE06. Relaxing it in HSE06 in our DFT code led to another structure, with a move of 0.7 Å and a formation energy about 0.1 eV lower. All values here, HSE06's included, are at r²SCAN's structure."], "atoms": [{"line": "O 1s of atom 100", "is": "the most changed O within 4 Å", "neighbours_(and_how_many_O_each_metal_has)": "Ga at 1.98 Å (4 O), In at 2.10 Å (5 O), Zn at 2.11 Å (4 O)", "from_the_defect_Å": 2.47, "in_the_perfect_film": "In at 2.07 Å (5 O), Ga at 2.13 Å (5 O), In at 2.28 Å (6 O)", "moved_from_there_Å": 0.42, "initial-state_shift_in_r²SCAN_eV": 0.22, "of_which_the_change_from_the_perfect_film_eV": 0.34, "shift_with_the_hole_eV": {"r²SCAN": -0.01, "LAK": 0.01, "HSE06": -0.03}}, {"line": "Ga 2p of atom 64", "is": "the nearest metal to an H on metal", "neighbours": "O at 1.87, 1.88, 1.96 and 1.98 Å; H at 1.79 Å; nearest metal Zn at 3.01 Å", "from_the_defect_Å": 1.79, "in_the_perfect_film": "O at 1.83, 1.89, 1.90, 1.99 and 2.13 Å; nearest metal In at 3.07 Å", "moved_from_there_Å": 0.1, "initial-state_shift_in_r²SCAN_eV": 0.18, "of_which_the_change_from_the_perfect_film_eV": 0.56, "shift_with_the_hole_eV": {"r²SCAN": -0.05, "LAK": -0.01, "HSE06": -0.04}}], "other_atoms_within_4_Å": {"columns": "the atom (and its neighbours), its distance from the defect in Å, its initial-state shift in r²SCAN, and the change in that from the perfect film, in eV", "rows": ["Zn 69 (4 O and 1 H, was 4 O) 1.97 0.17 0.60", "In 59 (5 O and 1 H, was 6 O) 2.20 -0.47 0.47", "O 174 (In2Ga) 2.55 -0.37 0.31", "O 159 (In3Zn) 2.75 -0.14 0.29", "O 170 (In3Zn) 3.07 0.36 0.02", "O 114 (In4) 3.11 0.17 0.12", "O 145 (In3) 3.18 -0.60 0.20", "O 95 (In3Ga) 3.21 -0.07 0.05", "O 139 (In3) 3.26 -0.64 0.14", "In 4 (6 O) 3.28 -0.57 -0.01", "O 115 (In3Zn) 3.37 0.08 0.01", "O 106 (In2Ga) 3.55 0.38 0.23", "O 86 (In3) 3.60 -0.34 0.11", "In 40 (6 O) 3.68 0.18 0.06", "O 111 (In4) 3.74 0.27 0.02", "In 55 (5 O) 3.78 0.42 0.03", "O 148 (In3) 3.80 -0.86 0.05", "In 43 (6 O) 3.82 0.76 0.05", "In 47 (6 O) 3.83 -0.10 0.06", "O 129 (In4) 3.95 -0.22 0.05"]}, "initial-state_shifts_in_r²SCAN_of_the_cell's_104_O": {"mean_change_from_the_perfect_film_of_the_14_within_4_Å_eV": 0.14, "greatest_eV": {"here": 0.99, "at_the_same_sites_in_the_perfect_film": 0.99}, "number_over_+0.8_eV": {"here": 1, "at_the_same_sites_in_the_perfect_film": 1}}, "rough_addition_to_the_shifts_beside_the_defect_if_it_were_alone,_with_no_background_or_free_carriers,_as_a_point_charge_in_the_film's_calculated_static_permittivity_eV": 0.17, "mean_seconds_for_one_hole_on_16_vCPUs,_with_the_last_two_starting_from_r²SCAN's_orbitals": {"the start in PBEsol": 376, "r²SCAN": 615, "LAK": 1022, "HSE06": 3273}, "run_times": ["r²SCAN ground state, with core levels and field gradients, in VASP, 2 runs (177 atoms): 959 to 1,143 s each on 16 vCPUs (AMD EPYC, Intel Xeon).", "single points with a core hole in r²SCAN, then LAK, then HSE06, in VASP, 2 runs (177 atoms): 4,693 to 5,883 s each on 16 vCPUs (AMD EPYC).", "LAK ground state, with core levels and field gradients, in VASP (177 atoms): 1,058 s on 16 vCPUs (AMD EPYC).", "HSE06 ground state, with core levels and field gradients, in VASP (177 atoms): 4,099 s on 16 vCPUs (AMD EPYC)."]}